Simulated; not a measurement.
{"formula": "TeO2F2", "space_group": "P4/mmm", "property": "relaxed structure and formation energy", "method": {"name": "r²SCAN+rVV10", "program": "our DFT code", "known_error": "On layered crystals in our tests, it missed measured formation enthalpies by 0.08 eV per atom and volumes by 1.9% on average; but in 131 F-rich crystals, r²SCAN+rVV10, mostly without a U, made every volume smaller than the measured one, by 6% on average. Its competing phases and elements may have used any of our builds. Put on one zero, their energies agreed within 0.13 meV per atom in nine of ten, but about one magnetic run in fifty ended in another state."}, "notes": ["A learned potential took the relaxation's first steps, and DFT finished it. No distortion of lower symmetry was looked for, except any that an order of spins or orbitals brings, so the crystal may be unstable against one.", "The values with spin–orbit coupling rest on a further run, with no atom moved. All the others leave it out. In our tests on six compounds, our DFT code and VASP differed by 0.01 eV per atom on average in the coupling's effect on the formation energy.", "The hull is built from a list of measured and predicted phases of these elements, in the same method. Most of those were relaxed by a learned potential and then loosely by DFT, which in a few left the potential's cell as it was.", "Our list of phases has no other structure of this formula, so none was compared."], "caution": "Some of these results are doubtful; see the notes after them.", "values": {"formation_energy_eV_per_atom": -1.446, "energy_above_hull_meV_per_atom": 133, "cohesive_energy_eV_per_atom": 3.44, "band_gap_eV": 1.07, "gap_is_direct": false, "least_direct_gap_eV": 2.64, "density_g_per_cm3": 3.66, "volume_Å3_per_atom": 17.94, "magnetic_order": "none", "formation_energy_with_spin_orbit_eV_per_atom": -1.431, "band_gap_with_spin_orbit_eV": 1.08, "least_direct_gap_with_spin_orbit_eV": 2.64, "dimensions_of_bonding": 2, "is_polar": false, "nearest_neighbours_Å": {"Te–F": 1.84, "Te–O": 1.87}, "neighbours": {"Te": "2 F at 1.84 Å and 4 O at 1.87 Å [TeF₂O₄ octahedron]", "O": "2 Te at 1.87 Å (180° apart)", "F": "1 Te at 1.84 Å"}, "lowest_mixture_of_other_formulas": [{"formula": "TeO3", "space_group": "R-3c", "share_of_atoms": 0.533, "formation_energy_eV_per_atom": -1.014, "structure_is_from": "the Materials Project"}, {"formula": "TeF6", "space_group": "Pnma", "share_of_atoms": 0.467, "formation_energy_eV_per_atom": -2.224, "structure_is_from": "the Materials Project"}], "energy_above_that_mixture_meV_per_atom": 133}, "structure": {"cell": {"a": 3.734, "c": 6.434}, "sites": [["Te", "1a", 0, 0, 0], ["O", "2f", 0, 0.5, 0], ["F", "2g", 0, 0, 0.2862]], "relaxed_in": "r²SCAN+rVV10", "before_relaxation": {"source": "a calculated one from the Open Quantum Materials Database", "space_group": "P4/mmm", "cell": {"a": 3.729, "c": 6.063}, "sites": [["Te", "1a", 0, 0, 0], ["O", "2f", 0, 0.5, 0], ["F", "2g", 0, 0, 0.3067]]}}, "notes_on_the_results": {"notes": ["In a separate calculation of its elastic constants at 0 K, a strain lowered the structure's energy, so it came out mechanically unstable. These values are for it undistorted.", "Through its 4 O and 2 F, Te shares corners with 4 Te (Te–O–Te 180°).", "The strongest bonds, judged by their lengths, form layers, and the shortest contact between those is F–F at 2.75 Å.", "The formation energy is relative to trigonal Te, O₂ molecules and F₂ molecules.", "No moments survive from a start with parallel spins.", "The band gap is indirect, from A to Γ. The least direct gap lies at Γ.", "At its size, the gap in r²SCAN+rVV10 is typically 20 to 40% too narrow, by our tests, and can be under half the real one."]}, "run_times": {"relaxation_and_ground_state": ["The learned potential PET-MAD, first guess at the structure, which DFT may not use (5 atoms): 10 s on 4 vCPUs (AMD EPYC).", "Our DFT code, r²SCAN+rVV10 single point, 2 runs (5 atoms): 4 s (64 k-points) and 7 s (100 k-points, spin-polarised) on 4 vCPUs (AMD EPYC).", "Our DFT code, r²SCAN+rVV10 relaxation, 2 runs (5 atoms): 7 s (392 k-points, 2 steps) and 12 s (192 k-points, 8 steps) on 4 vCPUs (AMD EPYC).", "Our DFT code, r²SCAN+rVV10 single point with band energies, 2 runs (5 atoms, 100 k-points): 5 s (bands at 6 k-points) and 7 s (bands at 73 k-points) on 4 vCPUs (AMD EPYC).", "Our DFT code, r²SCAN+rVV10+SOC single point with band energies (5 atoms, 64 k-points, bands at 10 k-points): 7 s on 4 vCPUs (AMD EPYC).", "Together these used 3.9 vCPU-minutes."]}}